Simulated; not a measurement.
{"series": "Rh adatoms at an A step (with a square microfacet) of metals' close-packed faces", "what_changes": "the substrate's metal", "about": "These values are gathered from the members' own records, and the series may have further members that aren't given here. A pair of members is compared in the methods that have both. The methods disagree on it if two put it in opposite orders, each by more than any stated margin, and it's otherwise too close to tell if one is within that margin. Signs are counted likewise. A percentage is null where the mean size is within the margin. Agreement between methods doesn't show that they're right.", "quantities": [{"quantity": "energy at the step's foot, from the terrace, in eV", "methods_and_checks": ["Plane-wave PAW in the DFT code. Sites and paths were searched on a learned potential that was corrected to each member's first method, and were converged in every semilocal one, while any hybrid's values are single points. The steps lie only four to six rows apart, and wider terraces weren't tried. That, the slab's thinness and its k-mesh can each move a small value by a large part of itself. It is negative where the step's foot binds the adatom more strongly than the terrace does. It wasn't checked against measurements."], "members": [{"member": "Mg(0001)", "note": "Its own record lists a doubt, and the adatom is only metastable on the surface."}, {"member": "Al(111)", "note": "Its own record lists a doubt, and the adatom is only metastable on the surface."}, {"member": "Ti(0001)", "note": "Its own record lists a doubt."}, {"member": "Ni(111)"}, {"member": "Cu(111)", "note": "Its own record lists a doubt, and the adatom is only metastable on the surface."}, {"member": "Zr(0001)", "note": "Its own record lists a doubt."}, {"member": "Ru(0001)", "note": "Its own record lists a doubt."}, {"member": "Rh(111)", "note": "Its own record lists a doubt."}, {"member": "Pd(111)", "note": "Its own record lists a doubt, and the adatom is only metastable on the surface."}, {"member": "Ag(111)", "note": "Its own record lists a doubt, and the adatom is only metastable on the surface."}, {"member": "Hf(0001)", "note": "Its own record lists a doubt."}, {"member": "Re(0001)"}, {"member": "Os(0001)"}, {"member": "Ir(111)"}, {"member": "Pt(111)", "note": "Its own record lists a doubt."}, {"member": "Au(111)", "note": "Its own record lists a doubt, and the adatom is only metastable on the surface."}], "agreement": {"margin": 0.02}}, {"quantity": "adsorption energy at the step's foot, in eV", "methods_and_checks": ["Plane-wave PAW in the DFT code. Sites and paths were searched on a learned potential that was corrected to each member's first method, and were converged in every semilocal one, while any hybrid's values are single points. The steps lie only four to six rows apart, and wider terraces weren't tried. That, the slab's thinness and its k-mesh can each move a small value by a large part of itself. An adsorption energy is from the clean slab and the free atom, and is negative where the atom binds. Against 26 measured adsorption energies of metal atoms, nearly all on metals, r²SCAN+rVV10's median error is 26% (0.53 eV; always guessing the measured median gives 15%), and it binds too strongly in 21. That misses our mark of 10%."], "members": [{"member": "Mg(0001)", "note": "Its own record lists a doubt, and the adatom is only metastable on the surface."}, {"member": "Al(111)", "note": "Its own record lists a doubt, and the adatom is only metastable on the surface."}, {"member": "Ti(0001)", "note": "Its own record lists a doubt."}, {"member": "Ni(111)"}, {"member": "Cu(111)", "note": "Its own record lists a doubt, and the adatom is only metastable on the surface."}, {"member": "Zn(0001)", "note": "Its own record lists a doubt, and the adatom is only metastable on the surface."}, {"member": "Zr(0001)", "note": "Its own record lists a doubt."}, {"member": "Ru(0001)", "note": "Its own record lists a doubt."}, {"member": "Rh(111)", "note": "Its own record lists a doubt."}, {"member": "Pd(111)", "note": "Its own record lists a doubt, and the adatom is only metastable on the surface."}, {"member": "Ag(111)", "note": "Its own record lists a doubt, and the adatom is only metastable on the surface."}, {"member": "Hf(0001)", "note": "Its own record lists a doubt."}, {"member": "Re(0001)"}, {"member": "Os(0001)"}, {"member": "Ir(111)"}, {"member": "Pt(111)", "note": "Its own record lists a doubt."}, {"member": "Au(111)", "note": "Its own record lists a doubt, and the adatom is only metastable on the surface."}], "agreement": {"margin": 0.02, "all methods": {"on_each_member's_sign": {"agree": 17, "disagree": 0}, "on_each_pair's_order": {"agree": 132, "disagree": 2, "too_close_to_tell": 2}}}}, {"quantity": "barrier for hopping along the step's foot, in eV", "methods_and_checks": ["Plane-wave PAW in the DFT code. Sites and paths were searched on a learned potential that was corrected to each member's first method, and were converged in every semilocal one, while any hybrid's values are single points. The steps lie only four to six rows apart, and wider terraces weren't tried. That, the slab's thinness and its k-mesh can each move a small value by a large part of itself. A barrier for hopping is the highest saddle on the lowest route that was found from the adatom's lowest site to a copy of it, less that site's energy. Against 5 measured barriers along steps, r²SCAN+rVV10's median error is 35% (0.27 eV), and against 10 measured Ehrlich–Schwoebel barriers it is 0.15 eV (120% of their mean size), with 0.68 eV the worst. PBEsol's are 39% and 136%, and RPBE's 30% and 98%. Always guessing the median measured value would err by 18% and 0.05 eV (44%), so both miss our marks. It was noticed afterwards that one measured descent probably counts from a trap at the step's brink. Counted so, r²SCAN+rVV10's median error falls to 0.10 eV (85%), which still misses. Real steps have kinks, at which descent can be easier."], "members": [{"member": "Ti(0001)", "note": "Its own record lists a doubt."}, {"member": "Ni(111)"}, {"member": "Cu(111)", "note": "Its own record lists a doubt, and the adatom is only metastable on the surface."}, {"member": "Zn(0001)", "note": "Its own record lists a doubt, and the adatom is only metastable on the surface."}, {"member": "Zr(0001)", "note": "Its own record lists a doubt."}, {"member": "Ru(0001)", "note": "Its own record lists a doubt."}, {"member": "Rh(111)", "note": "Its own record lists a doubt."}, {"member": "Pd(111)", "note": "Its own record lists a doubt, and the adatom is only metastable on the surface."}, {"member": "Ag(111)", "note": "Its own record lists a doubt, and the adatom is only metastable on the surface."}, {"member": "Hf(0001)", "note": "Its own record lists a doubt."}, {"member": "Re(0001)"}, {"member": "Os(0001)"}, {"member": "Ir(111)"}, {"member": "Pt(111)", "note": "Its own record lists a doubt."}, {"member": "Au(111)", "note": "Its own record lists a doubt, and the adatom is only metastable on the surface."}], "agreement": {"margin": 0.02}}, {"quantity": "Ehrlich–Schwoebel barrier, by a hop, in eV"}, {"quantity": "Ehrlich–Schwoebel barrier, by exchange, in eV"}]}